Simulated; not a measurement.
{"series": "on several surfaces: first ZrCp(NMe₂)₃ binds at X–H and loses NMe₂ as HNMe₂; and in this step the grafted group loses NMe₂ as HNMe₂ to another X–H", "what_changes": "the surface", "about": "These values are gathered from the members' own records, and the series may have further members that aren't given here. A pair of members is compared in the methods that have both. The methods disagree on it if two put it in opposite orders, each by more than any stated margin, and it's otherwise too close to tell if one is within that margin. Signs are counted likewise. A percentage is null where the mean size is within the margin. Agreement between methods doesn't show that they're right.", "quantities": [{"quantity": "the barrier from the lowest earlier minimum on the surface to the saddle, in eV", "methods_and_checks": ["Plane-wave PAW DFT on slabs in the DFT code, with no zero-point terms. A learned potential proposed the structures, r²SCAN+rVV10 converged them, and any other method is a single point on those. This sort of step missed our check against measurements. Against 4 measured apparent activation energies, of silanes with silica's OH and of water with Al–CH₃, with zero-point terms added, r²SCAN+rVV10 was off by 0.27 eV on average (31% of their mean size), and too low in 2. On the same structures the error was 0.26 eV (30%) in HSE06-D3(BJ), 0.28 eV (33%) in rev-vdW-DF2, 0.48 eV (56%) in RPBE. Of 5 differences over 0.3 eV between those cases, r²SCAN+rVV10 had the right sign in 3, and was off by 0.45 eV (55%) on average. One reference was measured in supercritical CO₂, and one is our slope through two measured rates. No barrier of a metal precursor, or on a nitride, was checked. As a rough test of energies, one molecule's ligand exchanges in r²SCAN+rVV10 released this share of a whole cycle's measured heat, which includes the film's condensation: 72% for Al₂O₃. RPBE has no dispersion term, so can put a state that dispersion binds, as it does a large adsorbed molecule, far too high. The methods' agreement is therefore also counted without it."], "members": [{"member": "amorphous InGaZnO₄ with 6.9 OH per nm²", "note": "Its own record lists a doubt. Its step draws two distant sites together, and its energies may be far lower at a closer pair. Its path starts with a bond already parted, so its barrier may be only a later part's. Its largest rise ends at a product far above its lowest. It lies at whichever site of one amorphous patch its own search chose, so a difference from another member can be that of their sites.", "r²SCAN+rVV10": 0.74, "HSE06-D3(BJ)": 0.82, "rev-vdW-DF2": 0.82, "RPBE": 1.32}, {"member": "amorphous SiO₂ with 4.1 OH per nm²", "note": "Its first exchange was kept to paired silanols, and so may be at another site than that exchange's own record has. It lies at whichever site of one amorphous patch its own search chose, so a difference from another member can be that of their sites.", "r²SCAN+rVV10": 0.37, "HSE06-D3(BJ)": 0.42, "rev-vdW-DF2": 0.38, "RPBE": 0.5, "ωB97M-V": 0.49}, {"member": "amorphous Ta₂O₅ with 4.7 OH per nm²", "note": "Only a later part of the step has a saddle."}, {"member": "hydroxylated hexagonal La₂O₃(0001), with 10.0 OH per nm²", "note": "Its own record lists a doubt. Its step draws two distant sites together, and its energies may be far lower at a closer pair. Its largest rise ends at a product far above its lowest.", "r²SCAN+rVV10": 0.21, "HSE06-D3(BJ)": 0.27, "rev-vdW-DF2": 0.18, "RPBE": 0.46, "ωB97M-V": 0.32}, {"member": "hydroxylated monoclinic HfO₂(-111), with 2.3 terminal OH and 2.3 bridging OH per nm²", "note": "Its own record lists a doubt.", "r²SCAN+rVV10": 1.22, "HSE06-D3(BJ)": 1.31, "rev-vdW-DF2": 1.11, "RPBE": 0.99, "ωB97M-V": 1.36}, {"member": "hydroxylated monoclinic ZrO₂(-111), with 4.5 bridging OH per nm²", "note": "Its own record lists a doubt. Its step draws two distant sites together, and its energies may be far lower at a closer pair.", "r²SCAN+rVV10": 0.83, "HSE06-D3(BJ)": 0.76, "rev-vdW-DF2": 0.69, "RPBE": 0.31, "ωB97M-V": 0.95}, {"member": "hydroxylated α-Al₂O₃(0001), with 15.3 bridging OH per nm²", "note": "A path with no barrier was found."}], "agreement": {"margin": 0.03, "all methods but RPBE": {"on_each_member's_sign": {"agree": 5, "disagree": 0}, "on_each_pair's_order": {"agree": 9, "disagree": 1}}, "all methods": {"on_each_member's_sign": {"agree": 5, "disagree": 0}, "on_each_pair's_order": {"agree": 6, "disagree": 4}}, "HSE06-D3(BJ) against r²SCAN+rVV10": {"on_each_member's_sign": {"agree": 5, "disagree": 0}, "on_each_pair's_order": {"agree": 9, "disagree": 1}, "mean_difference": 0.042, "mean_absolute_difference_as_percent_of_the_mean_size": 10.4, "mean_absolute_difference_in_changes_between_members_as_percent_of_their_mean_size": 14.1}, "rev-vdW-DF2 against r²SCAN+rVV10": {"on_each_member's_sign": {"agree": 5, "disagree": 0}, "on_each_pair's_order": {"agree": 9, "disagree": 1}, "mean_difference": -0.038, "mean_absolute_difference_as_percent_of_the_mean_size": 11.0, "mean_absolute_difference_in_changes_between_members_as_percent_of_their_mean_size": 22.6}, "ωB97M-V against r²SCAN+rVV10": {"on_each_member's_sign": {"agree": 4, "disagree": 0}, "on_each_pair's_order": {"agree": 6, "disagree": 0}, "mean_difference": 0.123, "mean_absolute_difference_as_percent_of_the_mean_size": 18.6, "mean_absolute_difference_in_changes_between_members_as_percent_of_their_mean_size": 2.6}, "RPBE against r²SCAN+rVV10": {"on_each_member's_sign": {"agree": 5, "disagree": 0}, "on_each_pair's_order": {"agree": 6, "disagree": 4}, "mean_difference": 0.042, "mean_absolute_difference_as_percent_of_the_mean_size": 50.7, "mean_absolute_difference_in_changes_between_members_as_percent_of_their_mean_size": 108.1}}}, {"quantity": "the largest rise on the whole way from the reactants to the products, any desorption included, in eV", "methods_and_checks": ["Plane-wave PAW DFT on slabs in the DFT code, with no zero-point terms. A learned potential proposed the structures, r²SCAN+rVV10 converged them, and any other method is a single point on those. This sort of step missed our check against measurements. Against 4 measured apparent activation energies, of silanes with silica's OH and of water with Al–CH₃, with zero-point terms added, r²SCAN+rVV10 was off by 0.27 eV on average (31% of their mean size), and too low in 2. On the same structures the error was 0.26 eV (30%) in HSE06-D3(BJ), 0.28 eV (33%) in rev-vdW-DF2, 0.48 eV (56%) in RPBE. Of 5 differences over 0.3 eV between those cases, r²SCAN+rVV10 had the right sign in 3, and was off by 0.45 eV (55%) on average. One reference was measured in supercritical CO₂, and one is our slope through two measured rates. No barrier of a metal precursor, or on a nitride, was checked. As a rough test of energies, one molecule's ligand exchanges in r²SCAN+rVV10 released this share of a whole cycle's measured heat, which includes the film's condensation: 72% for Al₂O₃. RPBE has no dispersion term, so can put a state that dispersion binds, as it does a large adsorbed molecule, far too high. The methods' agreement is therefore also counted without it."], "members": [{"member": "amorphous InGaZnO₄ with 6.9 OH per nm²", "note": "Its own record lists a doubt. Its step draws two distant sites together, and its energies may be far lower at a closer pair. Its path starts with a bond already parted, so its barrier may be only a later part's. Its largest rise ends at a product far above its lowest. It lies at whichever site of one amorphous patch its own search chose, so a difference from another member can be that of their sites.", "r²SCAN+rVV10": 1.56, "HSE06-D3(BJ)": 1.56, "rev-vdW-DF2": 1.43, "RPBE": 1.32}, {"member": "amorphous SiO₂ with 4.1 OH per nm²", "note": "Its first exchange was kept to paired silanols, and so may be at another site than that exchange's own record has. It lies at whichever site of one amorphous patch its own search chose, so a difference from another member can be that of their sites.", "r²SCAN+rVV10": 0.59, "HSE06-D3(BJ)": 0.52, "rev-vdW-DF2": 0.5, "RPBE": 0.5, "ωB97M-V": 0.64}, {"member": "amorphous Ta₂O₅ with 4.7 OH per nm²", "note": "Only a later part of the step has a saddle."}, {"member": "hydroxylated hexagonal La₂O₃(0001), with 10.0 OH per nm²", "note": "Its own record lists a doubt. Its step draws two distant sites together, and its energies may be far lower at a closer pair. Its largest rise ends at a product far above its lowest.", "r²SCAN+rVV10": 0.71, "HSE06-D3(BJ)": 0.65, "rev-vdW-DF2": 0.56, "RPBE": 0.46, "ωB97M-V": 0.77}, {"member": "hydroxylated monoclinic HfO₂(-111), with 2.3 terminal OH and 2.3 bridging OH per nm²", "note": "Its own record lists a doubt.", "r²SCAN+rVV10": 1.45, "HSE06-D3(BJ)": 1.43, "rev-vdW-DF2": 1.2, "RPBE": 0.99, "ωB97M-V": 1.55}, {"member": "hydroxylated monoclinic ZrO₂(-111), with 4.5 bridging OH per nm²", "note": "Its own record lists a doubt. Its step draws two distant sites together, and its energies may be far lower at a closer pair.", "r²SCAN+rVV10": 0.83, "HSE06-D3(BJ)": 0.76, "rev-vdW-DF2": 0.69, "RPBE": 0.31, "ωB97M-V": 0.95}, {"member": "hydroxylated α-Al₂O₃(0001), with 15.3 bridging OH per nm²", "note": "No saddle was found.", "r²SCAN+rVV10": 0.57, "HSE06-D3(BJ)": 0.49, "rev-vdW-DF2": 0.53, "RPBE": 0.0, "ωB97M-V": 0.57}], "agreement": {"margin": 0.03, "all methods but RPBE": {"on_each_member's_sign": {"agree": 6, "disagree": 0}, "on_each_pair's_order": {"agree": 13, "disagree": 0, "too_close_to_tell": 2}}, "all methods": {"on_each_member's_sign": {"agree": 5, "disagree": 0, "too_close_to_tell": 1}, "on_each_pair's_order": {"agree": 10, "disagree": 3, "too_close_to_tell": 2}}, "HSE06-D3(BJ) against r²SCAN+rVV10": {"on_each_member's_sign": {"agree": 6, "disagree": 0}, "on_each_pair's_order": {"agree": 14, "disagree": 0, "too_close_to_tell": 1}, "mean_difference": -0.05, "mean_absolute_difference_as_percent_of_the_mean_size": 5.3, "mean_absolute_difference_in_changes_between_members_as_percent_of_their_mean_size": 7.3}, "rev-vdW-DF2 against r²SCAN+rVV10": {"on_each_member's_sign": {"agree": 6, "disagree": 0}, "on_each_pair's_order": {"agree": 13, "disagree": 0, "too_close_to_tell": 2}, "mean_difference": -0.133, "mean_absolute_difference_as_percent_of_the_mean_size": 14.0, "mean_absolute_difference_in_changes_between_members_as_percent_of_their_mean_size": 16.2}, "ωB97M-V against r²SCAN+rVV10": {"on_each_member's_sign": {"agree": 5, "disagree": 0}, "on_each_pair's_order": {"agree": 9, "disagree": 0, "too_close_to_tell": 1}, "mean_difference": 0.066, "mean_absolute_difference_as_percent_of_the_mean_size": 8.0, "mean_absolute_difference_in_changes_between_members_as_percent_of_their_mean_size": 14.5}, "RPBE against r²SCAN+rVV10": {"on_each_member's_sign": {"agree": 5, "disagree": 0, "too_close_to_tell": 1}, "on_each_pair's_order": {"agree": 11, "disagree": 3, "too_close_to_tell": 1}, "mean_difference": -0.355, "mean_absolute_difference_as_percent_of_the_mean_size": 37.3, "mean_absolute_difference_in_changes_between_members_as_percent_of_their_mean_size": 45.1}}}, {"quantity": "the reaction energy, in eV", "methods_and_checks": ["Plane-wave PAW DFT on slabs in the DFT code, with no zero-point terms. A learned potential proposed the structures, r²SCAN+rVV10 converged them, and any other method is a single point on those. This sort of step missed our check against measurements. Against 4 measured apparent activation energies, of silanes with silica's OH and of water with Al–CH₃, with zero-point terms added, r²SCAN+rVV10 was off by 0.27 eV on average (31% of their mean size), and too low in 2. On the same structures the error was 0.26 eV (30%) in HSE06-D3(BJ), 0.28 eV (33%) in rev-vdW-DF2, 0.48 eV (56%) in RPBE. Of 5 differences over 0.3 eV between those cases, r²SCAN+rVV10 had the right sign in 3, and was off by 0.45 eV (55%) on average. One reference was measured in supercritical CO₂, and one is our slope through two measured rates. No barrier of a metal precursor, or on a nitride, was checked. As a rough test of energies, one molecule's ligand exchanges in r²SCAN+rVV10 released this share of a whole cycle's measured heat, which includes the film's condensation: 72% for Al₂O₃. RPBE has no dispersion term, so can put a state that dispersion binds, as it does a large adsorbed molecule, far too high. The methods' agreement is therefore also counted without it."], "members": [{"member": "amorphous InGaZnO₄ with 6.9 OH per nm²", "note": "Its own record lists a doubt. Its step draws two distant sites together, and its energies may be far lower at a closer pair. Its path starts with a bond already parted, so its barrier may be only a later part's. Its largest rise ends at a product far above its lowest. It lies at whichever site of one amorphous patch its own search chose, so a difference from another member can be that of their sites.", "r²SCAN+rVV10": 0.9, "HSE06-D3(BJ)": 0.9, "rev-vdW-DF2": 0.83, "RPBE": 0.16}, {"member": "amorphous SiO₂ with 4.1 OH per nm²", "note": "Its first exchange was kept to paired silanols, and so may be at another site than that exchange's own record has. It lies at whichever site of one amorphous patch its own search chose, so a difference from another member can be that of their sites.", "r²SCAN+rVV10": 0.08, "HSE06-D3(BJ)": 0.14, "rev-vdW-DF2": 0.14, "RPBE": -0.36, "ωB97M-V": 0.05}, {"member": "amorphous Ta₂O₅ with 4.7 OH per nm²", "note": "Its own record lists a doubt. It counts from a metastable form of the surface, which other members may not. It lies at whichever site of one amorphous patch its own search chose, so a difference from another member can be that of their sites.", "r²SCAN+rVV10": -0.45, "HSE06-D3(BJ)": -0.43, "rev-vdW-DF2": -0.4, "RPBE": -0.63, "ωB97M-V": -0.54}, {"member": "hydroxylated hexagonal La₂O₃(0001), with 10.0 OH per nm²", "note": "Its own record lists a doubt. Its step draws two distant sites together, and its energies may be far lower at a closer pair. Its largest rise ends at a product far above its lowest.", "r²SCAN+rVV10": -0.08, "HSE06-D3(BJ)": -0.07, "rev-vdW-DF2": -0.18, "RPBE": -1.07, "ωB97M-V": -0.08}, {"member": "hydroxylated monoclinic HfO₂(-111), with 2.3 terminal OH and 2.3 bridging OH per nm²", "note": "Its own record lists a doubt.", "r²SCAN+rVV10": 0.97, "HSE06-D3(BJ)": 0.97, "rev-vdW-DF2": 0.77, "RPBE": -0.45, "ωB97M-V": 0.99}, {"member": "hydroxylated monoclinic ZrO₂(-111), with 4.5 bridging OH per nm²", "note": "Its own record lists a doubt. Its step draws two distant sites together, and its energies may be far lower at a closer pair.", "r²SCAN+rVV10": 0.66, "HSE06-D3(BJ)": 0.62, "rev-vdW-DF2": 0.43, "RPBE": -0.9, "ωB97M-V": 0.74}, {"member": "hydroxylated α-Al₂O₃(0001), with 15.3 bridging OH per nm²", "r²SCAN+rVV10": 0.01, "HSE06-D3(BJ)": -0.04, "rev-vdW-DF2": -0.12, "RPBE": -1.26, "ωB97M-V": 0.07}], "agreement": {"margin": 0.03, "all methods but RPBE": {"on_each_member's_sign": {"agree": 6, "disagree": 1}, "on_each_pair's_order": {"agree": 18, "disagree": 1, "too_close_to_tell": 2}}, "all methods": {"on_each_member's_sign": {"agree": 3, "disagree": 4}, "on_each_pair's_order": {"agree": 13, "disagree": 7, "too_close_to_tell": 1}}, "HSE06-D3(BJ) against r²SCAN+rVV10": {"on_each_member's_sign": {"agree": 6, "disagree": 0, "too_close_to_tell": 1}, "on_each_pair's_order": {"agree": 20, "disagree": 0, "too_close_to_tell": 1}, "mean_difference": 0.0, "mean_absolute_difference_as_percent_of_the_mean_size": 5.7, "mean_absolute_difference_in_changes_between_members_as_percent_of_their_mean_size": 6.7}, "rev-vdW-DF2 against r²SCAN+rVV10": {"on_each_member's_sign": {"agree": 6, "disagree": 0, "too_close_to_tell": 1}, "on_each_pair's_order": {"agree": 20, "disagree": 1}, "mean_difference": -0.0886, "mean_absolute_difference_as_percent_of_the_mean_size": 26.7, "mean_absolute_difference_in_changes_between_members_as_percent_of_their_mean_size": 20.8}, "ωB97M-V against r²SCAN+rVV10": {"on_each_member's_sign": {"agree": 5, "disagree": 0, "too_close_to_tell": 1}, "on_each_pair's_order": {"agree": 14, "disagree": 0, "too_close_to_tell": 1}, "mean_difference": 0.00667, "mean_absolute_difference_as_percent_of_the_mean_size": 12.4, "mean_absolute_difference_in_changes_between_members_as_percent_of_their_mean_size": 12.1}, "RPBE against r²SCAN+rVV10": {"on_each_member's_sign": {"agree": 3, "disagree": 3, "too_close_to_tell": 1}, "on_each_pair's_order": {"agree": 14, "disagree": 7}, "mean_difference": -0.943, "mean_absolute_difference_as_percent_of_the_mean_size": 209.5, "mean_absolute_difference_in_changes_between_members_as_percent_of_their_mean_size": 96.5}}}]}